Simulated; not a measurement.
{"series": "Permittivity and gap: perovskite SrZrO₃ with 1 M for Zr in 8 formula units, stress-free", "what_changes": "M", "about": "These values are gathered from the members' own records, and the series may have further members that aren't given here. A pair of members is compared in the methods that have both. The methods disagree on it if two put it in opposite orders, each by more than any stated margin, and it's otherwise too close to tell if one is within that margin. Signs are counted likewise. A percentage is null where the mean size is within the margin. Agreement between methods doesn't show that they're right.", "quantities": [{"quantity": "1000 over the mean static permittivity", "methods_and_checks": ["DFT in VASP at 0 K, in small ordered cells, from structures that the learned potential PET-MAD proposed. Each functional has its own relaxations. A ferroelectric cell's permittivity is that of one frozen domain. So a dopant or strain that makes it more polar can lower it here, and yet raise it at room temperature, by bringing the Curie point nearer. No such permittivity has a check against measurements. Of the checks against measurements that bear on such cells, r²SCAN+rVV10 passed 2 and missed 1, as the members' records say. It missed the check of changes with doping and alloying. A doped cell is one arrangement in one shape of cell, either of which can decide the sign of a change."], "members": [{"member": "C", "note": "By formal charges, its ions' shifts give a polarisation in µC/cm² of 24 in r²SCAN+rVV10, 23.5 in PBEsol and 23.5 in the LDA.", "r²SCAN+rVV10": 37.0, "PBEsol": 34.4, "LDA": 38.3}, {"member": "Ce", "r²SCAN+rVV10": 28.3, "PBEsol": 26.4, "LDA": 29.7}, {"member": "Ge", "r²SCAN+rVV10": 26.3, "PBEsol": 24.7, "LDA": 27.5}, {"member": "Si", "r²SCAN+rVV10": 22.3, "PBEsol": 19.5, "LDA": 22.3}], "agreement": {"margin": 0.5, "all methods": {"on_each_member's_sign": {"agree": 4, "disagree": 0}, "on_each_pair's_order": {"agree": 6, "disagree": 0}}, "PBEsol against r²SCAN+rVV10": {"on_each_member's_sign": {"agree": 4, "disagree": 0}, "on_each_pair's_order": {"agree": 6, "disagree": 0}, "mean_difference": -2.23, "mean_absolute_difference_as_percent_of_the_mean_size": 7.8, "mean_absolute_difference_in_changes_between_members_as_percent_of_their_mean_size": 9.3}, "LDA against r²SCAN+rVV10": {"on_each_member's_sign": {"agree": 4, "disagree": 0}, "on_each_pair's_order": {"agree": 6, "disagree": 0}, "mean_difference": 0.975, "mean_absolute_difference_as_percent_of_the_mean_size": 3.4, "mean_absolute_difference_in_changes_between_members_as_percent_of_their_mean_size": 9.3}}}, {"quantity": "the permittivity between fields of ±1 MV/cm along the most polarisable axis", "methods_and_checks": ["DFT in VASP at 0 K, in small ordered cells, from structures that the learned potential PET-MAD proposed. Each functional has its own relaxations. For such cells it has no check against measurements. A doped cell is one arrangement in one shape of cell, either of which can decide the sign of a change."], "members": [{"member": "C", "r²SCAN+rVV10": 27.9, "PBEsol": 29.9, "LDA": 27.1}, {"member": "Ce", "r²SCAN+rVV10": 38.4, "PBEsol": 43.0, "LDA": 38.1}, {"member": "Ge", "r²SCAN+rVV10": 38.5, "PBEsol": 41.1, "LDA": 36.5}, {"member": "Si", "r²SCAN+rVV10": 44.3, "PBEsol": 49.5, "LDA": 46.2}], "agreement": {"margin": 1.3, "all methods": {"on_each_member's_sign": {"agree": 4, "disagree": 0}, "on_each_pair's_order": {"agree": 5, "disagree": 0, "too_close_to_tell": 1}}, "PBEsol against r²SCAN+rVV10": {"on_each_member's_sign": {"agree": 4, "disagree": 0}, "on_each_pair's_order": {"agree": 5, "disagree": 0, "too_close_to_tell": 1}, "mean_difference": 3.6, "mean_absolute_difference_as_percent_of_the_mean_size": 9.7, "mean_absolute_difference_in_changes_between_members_as_percent_of_their_mean_size": 23.5}, "LDA against r²SCAN+rVV10": {"on_each_member's_sign": {"agree": 4, "disagree": 0}, "on_each_pair's_order": {"agree": 5, "disagree": 0, "too_close_to_tell": 1}, "mean_difference": -0.3, "mean_absolute_difference_as_percent_of_the_mean_size": 3.4, "mean_absolute_difference_in_changes_between_members_as_percent_of_their_mean_size": 24.7}}}, {"quantity": "the gap, in eV", "methods_and_checks": ["DFT in VASP at 0 K, in small ordered cells, from structures that the learned potential PET-MAD proposed. Each functional has its own relaxations, but for the hybrids and any G₀W₀, which are on the r²SCAN+rVV10 structures. Of the checks against measurements that bear on such cells, HSE06 passed 1 and missed none, as the members' records say. A doped cell is one arrangement in one shape of cell, either of which can decide the sign of a change."], "members": [{"member": "C", "r²SCAN+rVV10": 4.41, "PBEsol": 3.85, "LDA": 3.88, "HSE06": 5.48, "dielectric-dependent hybrid": 6.05}, {"member": "Ce", "r²SCAN+rVV10": 2.84, "PBEsol": 2.58, "LDA": 2.61, "HSE06": 4.6, "dielectric-dependent hybrid": 4.91}, {"member": "Ge", "r²SCAN+rVV10": 4.31, "PBEsol": 3.78, "LDA": 3.83, "HSE06": 5.38, "dielectric-dependent hybrid": 5.81}, {"member": "Si", "r²SCAN+rVV10": 4.07, "PBEsol": 3.55, "LDA": 3.59, "HSE06": 5.13, "dielectric-dependent hybrid": 5.57}], "agreement": {"margin": 0.02, "all methods": {"on_each_member's_sign": {"agree": 4, "disagree": 0}, "on_each_pair's_order": {"agree": 6, "disagree": 0}}, "PBEsol against r²SCAN+rVV10": {"on_each_member's_sign": {"agree": 4, "disagree": 0}, "on_each_pair's_order": {"agree": 6, "disagree": 0}, "mean_difference": -0.468, "mean_absolute_difference_as_percent_of_the_mean_size": 12.0, "mean_absolute_difference_in_changes_between_members_as_percent_of_their_mean_size": 18.4}, "LDA against r²SCAN+rVV10": {"on_each_member's_sign": {"agree": 4, "disagree": 0}, "on_each_pair's_order": {"agree": 6, "disagree": 0}, "mean_difference": -0.43, "mean_absolute_difference_as_percent_of_the_mean_size": 11.0, "mean_absolute_difference_in_changes_between_members_as_percent_of_their_mean_size": 18.2}, "HSE06 against r²SCAN+rVV10": {"on_each_member's_sign": {"agree": 4, "disagree": 0}, "on_each_pair's_order": {"agree": 6, "disagree": 0}, "mean_difference": 1.24, "mean_absolute_difference_as_percent_of_the_mean_size": 31.7, "mean_absolute_difference_in_changes_between_members_as_percent_of_their_mean_size": 42.4}, "dielectric-dependent hybrid against r²SCAN+rVV10": {"on_each_member's_sign": {"agree": 4, "disagree": 0}, "on_each_pair's_order": {"agree": 6, "disagree": 0}, "mean_difference": 1.68, "mean_absolute_difference_as_percent_of_the_mean_size": 42.9, "mean_absolute_difference_in_changes_between_members_as_percent_of_their_mean_size": 37.4}}}]}